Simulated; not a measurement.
{"what": "The least recoil energy that knocks Ge off a surface, as in sputtering and in the ion step of plasma atomic layer etching", "surface": "bare Ge(100), with buckled dimers (p(2×2)), then modified (added O: 24 in the cell, or 18.8 per nm²)", "kick": "It's given to the Ge atom, along the outward normal.", "series": "Other records change the material, its ending, the modifier, its coverage, the kicked atoms or the angle.", "method": "Born–Oppenheimer molecular dynamics in plane-wave PAW DFT, with r²SCAN in VASP, a cutoff of 400 eV and no dipole correction. It has a shifted 2×2 mesh, Gaussian smearing of 0.08 eV, whose free energy it follows, and the PAW files Ge, H and O.", "search": "The kicked atoms are given one common velocity, and the rest start still, at 0 K. Velocity Verlet moves them on VASP's forces, with no thermostat and a time step that keeps each move under about 0.1 Å. As bonds stretch, the electrons are solved again from spin-polarised starts, and a lower state is taken. A trial near the threshold then goes back to about where that state became the lower. The energy that it still gains is added to the outward motion of the kicked atoms and their ligands. A trial ends once the leading atom has turned back, or has come clear, with whatever it carries, by 2.5 Å more than the covalent radii's sum and at least 4 Å, or by 0.8 Å less once it's over the whole slab and pulled by under 0.2 eV/Å. One that does neither in 1.6 ps or 700 steps, or that nears the slab's next image, counts as not leaving. One that is clear counts as leaving if it has energy to spare. That is its kinetic energy along the normal, less the binding that remains and the numerical drift of the total energy, of which a hot molecule, or one with atoms that weren't kicked, is charged only its rise's share. The binding comes from the slab and the fragment calculated apart, each neutral and as it stands. Kicks are tried until one that takes it off and one that doesn't lie within 6%. That assumes that a stronger kick never does less, which can fail where the atom runs into others or can take them with it. Where that seemed likely, a weaker kick was tried too.", "limits": "This is one site and one direction, and counts only the first flight. What leaves is taken to be neutral, and the electrons stay in their lowest state that was found. Their total spin is free to change, which a real flight may be too quick for, and would then cost more. There are no vibrations, which would spread the threshold, and no spin–orbit coupling, which would lower it for a heavy open-shell atom. It isn't the ion energy at which sputtering begins, since an ion passes on only part of its energy, and that has to be turned outwards.", "check_against_measurements": "Three thresholds in r²SCAN were checked against electron-beam damage. A threshold's largest part is the energy to free an atom, which was checked by 24 elements' cohesive energies, without zero-point or spin–orbit terms. In r²SCAN those are a mean of 0.36 eV (6%) off, and the differences between elements 0.51 eV (25%), of which 94% have the right sign. The three thresholds meet the marks that were set beforehand, but those differences miss theirs, of 20%, so a comparison between elemental solids is rough. Ge's own cohesive energy is 3.89 eV, 0.8% over its sublimation enthalpy at 298 K (CODATA, 1989). Its bonds to other elements weren't checked.", "slab": "Ge₅₆H₁₆O₂₄, over 128 Å². The slab was cut from the bulk crystal, with 7 atomic layers and an H-capped back. The lowest 2 layers and their H are held. Of the surface before its modification: The p(2×2) buckling stands in for the real face's closely related c(4×2). The modified layer is the lowest, in r²SCAN+rVV10 in our DFT code, of those that learned potentials proposed after 15,293 trial structures. A plasma leaves a layer that is less ordered, and often thicker. Its lattice is r²SCAN+rVV10's, from our DFT code. Its free atoms were relaxed in r²SCAN in VASP, to a largest force of 0.04 eV/Å.", "threshold_in_r²SCAN": {"eV": 13.5, "between_eV": [13.13, 13.85], "found": "as the middle of those two kicks, to within 2.7%", "the_Ge_leaves_just_above_it_as": "GeO"}, "the_kicked_atoms": {"about": "In r²SCAN, before the kick. Bonds are judged by distance, up to 1.25 times the covalent radii's sum, but none is counted between a compound's cations, and only one for an H on a non-metal. Bader's charges scatter by about 0.1 e between like atoms, and divide a bond between the host's own atoms unreliably.", "kicked_mass_Da": 72.6, "depth_of_the_Ge_under_the_highest_atom_Å": 1.11, "bonds_to_the_rest_Å": {"Ge–O": [1.74, 1.77, 1.78, 1.78]}, "in_the_way": "Going straight, a kicked Ge would pass 1.46 Å from O 93. They're 1.74 Å apart at rest, and their covalent radii sum to 1.86. That atom is carried off too.", "Bader_charges_e": {"the_kicked_Ge": 2.32, "mean_of_the_atoms_that_hold_it": {"O": -1.18}}, "the_slab's_gap_on_these_k_points_eV": 1.46}, "frozen_removal_energy": {"about": "The energy to take the kicked atoms far away with every atom frozen, theirs and the slab's, as single points on the r²SCAN structure. The slab and the free atoms are each neutral, and each the lowest that a few starting spins led to. The other methods start from r²SCAN's electronic states, and only rVV10 has long-range dispersion. Nothing relaxes, so it's more than a desorption energy.", "eV": {"r²SCAN": 15.1, "r²SCAN+rVV10": 15.26, "PBEsol": 15.31, "RPBE": 13.34, "HSE06": 15.13}, "the_methods": "agree that it costs energy", "spread_eV": 1.97, "spread_%_of_r²SCAN's": 13.1, "moments_in_r²SCAN_μB": {"free Ge": 2, "the slab that is left": 3.8}}, "trials_in_r²SCAN": [{"kick_eV": 13.13, "outcome": "the Ge turned back", "after_fs": 296, "steps_calculated": 112, "highest_rise_Å": 4.07, "gained_by_changes_of_spin_state_eV": 0.03, "drift_of_the_total_energy_%_of_the_kick": 1.7}, {"kick_eV": 13.85, "outcome": "GeO leaves", "after_fs": 229, "steps_calculated": 92, "highest_rise_Å": 4.8, "kinetic_energy_along_the_normal_eV": 0.53, "binding_that_remains_eV": 0.2, "spare_eV": 0.27, "gained_by_changes_of_spin_state_eV": 0.03, "drift_of_the_total_energy_%_of_the_kick": 0.7}, {"kick_eV": 14.71, "outcome": "GeO leaves", "after_fs": 155, "steps_calculated": 73, "highest_rise_Å": 4.49, "kinetic_energy_along_the_normal_eV": 1.5, "binding_that_remains_eV": 0.3, "spare_eV": 1.11, "gained_by_changes_of_spin_state_eV": 0.03, "drift_of_the_total_energy_%_of_the_kick": 0.9}, {"kick_eV": 21.44, "outcome": "GeO leaves", "after_fs": 97, "steps_calculated": 65, "highest_rise_Å": 4.97, "kinetic_energy_along_the_normal_eV": 7.44, "binding_that_remains_eV": 0.21, "spare_eV": 7.11, "gained_by_changes_of_spin_state_eV": 0.06, "drift_of_the_total_energy_%_of_the_kick": 0.6}], "the_slowest_flight_that_left": {"about": "In r²SCAN, after the kick of 13.85 eV. The rise, the kinetic energy and the pull are along the normal, for the centre of mass of the kicked atoms with any ligands that hung on them, less any that have broken away. Their moment is that within the PAW spheres, which hold only part of it.", "columns": ["fs", "rise_Å", "kinetic_energy_eV", "the_cell's_potential_energy_eV", "pull_back_eV_per_Å", "moment_μB"], "rows": [[9.01, 0.52, 11.05, 2.4, 7.43, 0.0], [19.65, 1.05, 8.1, 4.5, 2.79, 0.22], [31.45, 1.58, 6.56, 5.57, 4.19, 0.26], [42.52, 2.0, 4.7, 7.34, 4.08, 0.06], [58.69, 2.5, 2.71, 9.02, 3.99, 0.02], [81.09, 3.0, 1.56, 10.09, -0.03, 0.0], [111.89, 3.53, 0.63, 10.44, 0.84, 0.0], [152.08, 4.01, 0.47, 11.27, 1.19, 0.0], [202.42, 4.52, 0.31, 11.44, -1.64, 0.0]], "hardest_pull_eV_per_Å": 7.46, "at_a_rise_of_Å": 0.44, "as_GeO_comes_clear": {"angle_from_the_normal_deg": 12, "kinetic_energy_of_its_sideways_motion_eV": 0.03, "kinetic_energy_of_its_rotation_and_vibration_eV": 0.3, "kinetic_energy_of_the_slab_eV": 2.09, "largest_move_of_an_atom_of_the_slab_Å": 1.44}}, "least_energy_of_a_particle_that_could_give_the_kick": {"about": "By the kinematics of one elastic head-on collision, from the r²SCAN threshold. They hold only for one direct hit from behind the atom, as by an electron that has crossed a thin foil, and aren't thresholds for a plasma's ions.", "an_ion_eV": {"He": 68.1, "Ne": 19.8, "Ar": 14.7, "Kr": 13.6, "Xe": 14.7}, "an_electron_keV": 336.0}, "tests_of_the_method": {"The frozen removal energy in r²SCAN on a Γ-centred 3×3 mesh": {"eV": 15.11, "difference_eV": 0.01, "difference_%": 0.1}}, "structure": {"about": "In Å, with atoms counted from 0.", "cell": [[11.313, 0.0, 0.0], [0.0, 11.313, 0.0], [0.0, 0.0, 26.1]], "symbols": ["Ge", "Ge", "Ge", "Ge", "Ge", "Ge", "Ge", "Ge", "Ge", "Ge", "Ge", "Ge", "Ge", "Ge", "Ge", "Ge", "H", "H", "H", "H", "H", "H", "H", "H", "H", "H", "H", "H", "H", "H", "H", "H", "Ge", "Ge", "Ge", "Ge", "Ge", "Ge", "Ge", "Ge", "Ge", "Ge", "Ge", "Ge", "Ge", "Ge", "Ge", "Ge", "Ge", "Ge", "Ge", "Ge", "O", "O", "O", "O", "Ge", "Ge", "Ge", "Ge", "Ge", "Ge", "Ge", "Ge", "Ge", "Ge", "Ge", "Ge", "Ge", "Ge", "Ge", "Ge", "Ge", "Ge", "Ge", "Ge", "O", "O", "O", "O", "O", "O", "O", "O", "O", "O", "O", "O", "O", "O", "O", "O", "O", "O", "O", "O"], "positions": [[8.485, 5.657, 2.938], [0.0, 8.485, 2.938], [8.485, 0.0, 2.938], [0.0, 2.828, 2.938], [2.828, 5.657, 2.938], [5.657, 8.485, 2.938], [2.828, 0.0, 2.938], [5.657, 2.828, 2.938], [9.899, 4.243, 4.352], [1.414, 7.071, 4.352], [9.899, 9.899, 4.352], [1.414, 1.414, 4.352], [4.243, 4.243, 4.352], [7.071, 7.071, 4.352], [4.243, 9.899, 4.352], [7.071, 1.414, 4.352], [7.63, 4.815, 2.007], [9.34, 6.498, 2.007], [0.842, 9.34, 2.007], [10.472, 7.63, 2.007], [7.648, 10.459, 2.0], [9.322, 0.855, 2.0], [10.459, 1.992, 2.0], [0.855, 3.665, 2.0], [1.992, 4.802, 2.0], [3.665, 6.511, 2.0], [4.802, 7.648, 2.0], [6.511, 9.322, 2.0], [1.974, 10.472, 2.007], [3.683, 0.842, 2.007], [4.815, 1.974, 2.007], [6.498, 3.683, 2.007], [0.001, 5.605, 5.746], [2.861, 8.497, 5.725], [11.277, -0.008, 5.804], [2.825, 2.878, 5.794], [1.395, 4.253, 7.287], [4.171, 7.076, 7.237], [1.518, 9.949, 7.144], [4.322, 1.46, 7.108], [2.231, 6.23, 8.563], [5.732, 8.318, 8.679], [2.985, 0.05, 8.536], [6.113, 2.486, 8.407], [1.876, 2.915, 12.486], [6.914, 6.577, 10.017], [4.195, 9.751, 9.879], [8.292, -0.066, 10.893], [5.706, 4.588, 10.85], [10.424, 7.601, 14.147], [4.733, -1.261, 13.035], [7.892, 2.755, 12.061], [8.492, 3.002, 10.397], [5.233, 3.183, 9.829], [4.28, 5.398, 11.544], [4.742, 10.608, 11.345], [-5.656, -0.052, 5.746], [-2.796, 2.84, 5.725], [5.62, -5.665, 5.804], [-2.832, -2.778, 5.794], [-4.262, -1.403, 7.287], [-1.485, 1.419, 7.237], [-4.138, 4.292, 7.144], [-1.335, -4.196, 7.107], [-3.426, 0.573, 8.563], [0.075, 2.661, 8.679], [-2.671, -5.607, 8.536], [0.457, -3.171, 8.407], [-3.78, -2.743, 12.484], [1.257, 0.921, 10.017], [-1.461, 4.094, 9.878], [2.636, -5.722, 10.894], [0.049, -1.068, 10.85], [4.77, 1.946, 14.148], [-0.925, -6.916, 13.034], [2.234, -2.902, 12.061], [2.835, -2.655, 10.397], [3.311, 2.785, 13.471], [6.454, 3.765, 12.271], [1.942, -7.356, 11.044], [-1.257, -5.493, 13.985], [-0.424, -2.474, 9.829], [-2.201, -8.144, 13.254], [-1.378, -0.26, 11.544], [-0.913, 4.952, 11.343], [-2.345, -2.868, 13.471], [7.238, 6.991, 11.74], [0.797, -1.892, 12.271], [3.453, -2.484, 13.256], [-3.717, -1.698, 11.044], [-5.096, -2.113, 13.494], [7.492, 1.029, 12.091], [1.836, -4.628, 12.091], [4.411, 0.162, 13.987], [0.564, -7.76, 13.494], [1.578, 1.336, 11.742]], "held_atoms": [0, 1, 2, 3, 4, 5, 6, 7, 8, 9, 10, 11, 12, 13, 14, 15, 16, 17, 18, 19, 20, 21, 22, 23, 24, 25, 26, 27, 28, 29, 30, 31], "kicked_atoms": [50], "direction_of_the_kick": [0, 0, 1], "moves_of_over_0.2_Å_by_the_end_of_the_trial_at_13.85_eV": {"Ge 37": [0.02, 0.1, 0.17], "Ge 39": [-0.01, -0.07, 0.19], "Ge 41": [-0.14, 0.28, 0.26], "Ge 42": [0.07, -0.19, 0.2], "Ge 45": [-0.22, 0.08, 0.13], "Ge 46": [0.27, 0.39, 0.75], "Ge 47": [-0.07, -0.2, 0.37], "Ge 50": [-0.56, -0.67, 4.8], "O 53": [-0.11, 0.21, 0.01], "O 54": [0.06, -0.06, 0.36], "O 55": [0.14, 1.17, -0.01], "Ge 64": [0.01, -0.04, 0.27], "Ge 66": [-0.13, 0.14, 0.21], "Ge 68": [-0.19, -0.19, 0.44], "Ge 71": [0.14, 0.18, 0.23], "Ge 72": [0.1, -0.16, 0.3], "Ge 73": [-0.44, -0.67, -0.5], "Ge 75": [0.23, 0.2, 0.86], "O 76": [0.76, 0.32, 1.18], "O 79": [0.1, 0.16, 0.1], "O 80": [0.25, 0.03, 0.19], "O 81": [0.4, -0.26, 0.33], "O 82": [-0.02, 0.21, 0.15], "O 83": [-0.11, -0.59, 0.27], "O 85": [-0.07, -0.12, 0.29], "O 87": [0.18, 0.15, 0.31], "O 88": [-0.46, 0.2, 1.23], "O 89": [-0.42, 0.14, 0.69], "O 90": [-0.08, -0.38, 0.61], "O 91": [0.25, 0.03, 0.29], "O 92": [0.29, 0.17, 0.28], "O 93": [0.58, -1.05, 4.76]}}, "run_times": ["r²SCAN relaxation in VASP (96 atoms): 1,605 s on 32 vCPUs (AMD EPYC).", "single point in VASP (r²SCAN), 7 runs (94 to 96 atoms): 134 to 4,136 s each on 32 vCPUs (AMD EPYC, Intel Xeon).", "single points of a free atom or molecule in VASP, in several spin states (r²SCAN), 4 runs (1 to 2 atoms): 32 to 644 s each on 16 vCPUs (AMD EPYC, Intel Xeon).", "a leg of a r²SCAN trajectory in VASP, 22 runs (96 atoms): 1,246 to 5,396 s each on 32 vCPUs (AMD EPYC, Intel Xeon).", "single points in VASP (r²SCAN, r²SCAN+rVV10, PBEsol, RPBE), 2 runs (95 to 96 atoms): 287 to 970 s each on 32 vCPUs (AMD EPYC, Intel Xeon).", "single points of a free atom or molecule in VASP, in several spin states (r²SCAN, r²SCAN+rVV10, PBEsol, RPBE) (1 atoms): 58 s on 16 vCPUs (Intel Xeon).", "r²SCAN single point in VASP, with Bader's charges by critic2 (96 atoms): 173 s on 32 vCPUs (AMD EPYC).", "single points in VASP (r²SCAN, HSE06), 2 runs (95 to 96 atoms): 1,881 to 8,926 s each on 32 vCPUs (AMD EPYC).", "single points of a free atom or molecule in VASP, in several spin states (r²SCAN, HSE06) (1 atoms): 72 s on 16 vCPUs (AMD EPYC)."]}